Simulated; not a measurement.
{"formula": "VNi3", "space_group": "I4/mmm", "property": "phonon-limited electrical resistivity", "method": {"name": "Harmonic phonons and their coupling to the electrons by linear response in r²SCAN, without spin–orbit coupling, and then the Boltzmann equation, whose result our own script scales to the converged plasma energy", "program": "dft", "known_error": "In our tests it gave 0.35 to 1.6 times the measured resistivities of 37 compounds, and typically 0.85 times."}, "notes": ["The mesh of phonons stands for a supercell 12 Å wide. The electrons' smearing of 0.4 eV, with which the phonons were calculated, can hide a weak charge-density wave. For the sums over the Fermi surface, the phonons and their coupling were interpolated onto a much denser mesh.", "The resistivity that is given without an axis is the inverse of the conductivity's mean over directions, the mean free path is a mean too, and the plasma energy a root mean square.", "In our tests on 20 superconductors, λ in r²SCAN was typically 1.5 times the value inferred from experiment."], "caution": "Some of these results are doubtful; see the notes after them.", "values": {"resistivity_300K_microohm_cm": 14, "resistivity_by_axis_300K_microohm_cm": {"a": 14, "c": 13}, "resistivity_rise_300K_percent_per_K": 0.39, "resistivity_77K_microohm_cm": 1.3, "resistivity_of_8nm_wire_along_best_of_three_axes_300K_microohm_cm": 27, "current_weighted_mean_free_path_300K_nm": 9.6, "drude_lifetime_300K_fs": 24, "electronic_thermal_conductivity_by_wiedemann_franz_300K_W_per_m_K": 54, "plasma_energy_eV": 3.9, "plasma_energy_by_axis_eV": {"a": 3.9, "c": 3.9}, "root_mean_square_fermi_speed_1e6_m_per_s": 0.34, "states_of_both_spins_at_fermi_level_per_eV_per_atom": 0.54, "electron_phonon_coupling_lambda": 0.19, "transport_electron_phonon_coupling": 0.2, "phonon_energy_below_which_half_of_the_transport_coupling_lies_meV": 26, "phonon_energy_below_which_half_of_the_resistivity_at_77K_lies_meV": 23}, "structure": {"cell": {"a": 3.49, "c": 7.131}, "sites": [["V", "2a", 0, 0, 0], ["Ni", "2b", 0, 0, 0.5], ["Ni", "4d", 0, 0.5, 0.25]], "relaxed_in": "r²SCAN", "starting_structure": "a measured one from the Crystallography Open Database"}, "ground_state": {"method": "r²SCAN", "program": "dft", "energy_above_hull_meV_per_atom": 0, "magnetic_order": "none"}, "notes_on_the_results": {"notes": ["In μΩ cm, the resistivity is 1207 times the transport coupling, λ_tr, over the square of the plasma energy in eV, times 0.92 for how fully 300 K excites the phonons, and times 0.93 for the rest: the current favours the states that scatter least, and the bands change within kT of the Fermi level. The rise with temperature and the value at 77 K are by Ziman's formula, which at 77 K lay 10 to 80% above the full Boltzmann equation in our tests.", "The wire is a square one along c, the best of three directions at right angles, whose walls scatter every electron diffusely. Wires in other directions may differ: in our two tests on cubic metals, they gave up to 7% more in NiAl, and about twice as much in ReO₃.", "The mean free path isn't scaled to the converged plasma energy, and its convergence with the mesh for the Fermi surface wasn't checked. With an eighth of the points on the mesh for the Fermi surface, the resistivity comes out within 1%, and the wire's differs by 2%. The full mesh's density of states is within 3% of the converged one. The phonons' own mesh wasn't refined. At q = (0.5, 0, 0.5) in the reciprocal axes of the cell that is given, where a distortion would double the primitive cell, the phonons are merely interpolated, so an instability there could be missed."]}, "run_times": {"this_property": ["r²SCAN single point (4 atoms, 200 k-points): 5 s on 4 vCPUs (AMD EPYC).", "r²SCAN relaxation (4 atoms, 864 k-points, 5 steps): 7 s on 4 vCPUs (AMD EPYC).", "r²SCAN relaxation (4 atoms, 4,800 k-points, 4 steps): 10 s on 16 vCPUs (AMD EPYC).", "r²SCAN DFPT electron–phonon coupling with its ground state, Boltzmann resistivity and Eliashberg equations (4 atoms, 864 k-points, 32-point q-mesh, 16,384-point fine k- and q-mesh): 82 min on 16 vCPUs (AMD EPYC).", "Together these used 22 vCPU-hours."]}}